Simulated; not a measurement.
{"formula": "Ni2Pd3Cu3", "space_group": "Immm", "property": "electric field gradients and quadrupole couplings", "method": {"name": "r²SCAN", "program": "our DFT code", "known_error": "In our tests on 74 crystals, none a known magnet or with a U, 83 quadrupole couplings lay typically 10% from the measured ones, but small ones can be far off, and in four salts with nearly degenerate d orbitals Fe's Mössbauer splittings were mostly 1.6 to 3 times too large."}, "notes": ["The gradients are for atoms at rest. Vzz is the tensor's principal value of largest size. A coupling is the size of eQVzz/h, for the isotope's tabulated quadrupole moment Q (Stone, IAEA, INDC(NDS)-0833, 2021). A site's number counts its element's sites in the structure's order.", "The gradient at Ni is less sure than the known error says. In our repeats of gradients over 0.3 × 10²¹ V/m² that passed our other checks, our DFT code's and VASP's sizes differed by over a quarter at 17 of 48 sites of Ni and 12 of 44 of Ir, against 4% of all others.", "The gradients are those of the magnetic state, whose order, uneven filling of the orbitals or slight distortion can give a site a gradient or an asymmetry that the structure's symmetry forbids. Where it makes a site's atoms differ, the largest is given. An NQR line leaves out the hyperfine field of that order, which would split it.", "The remaining notes are on the crystal's structure and ground state.", "r²SCAN can give a metal moments that are too large, or that the real one lacks, and can choose the wrong order."], "caution": "Some of these results are doubtful; see the notes after them.", "structure": {"cell": {"a": 3.543, "b": 3.794, "c": 15.052}, "sites": [["Ni", "4i", 0, 0, 0.2496], ["Pd", "2a", 0, 0, 0], ["Pd", "4j", 0.5, 0, 0.369], ["Cu", "2c", 0.5, 0.5, 0], ["Cu", "4j", 0.5, 0, 0.1307]], "relaxed_in": "r²SCAN", "starting_structure": "a calculated one from the Alexandria database"}, "values": {"sites": {"Ni": {"Vzz_1e21_V_per_m2": -4.44, "asymmetry": 0.18, "isotope": "61Ni", "quadrupole_coupling_size_MHz": 17.4, "highest_NQR_line_MHz": 8.75}, "Pd1": {"Vzz_1e21_V_per_m2": 2.02, "asymmetry": 0.27, "isotope": "105Pd", "quadrupole_coupling_size_MHz": 32.3, "highest_NQR_line_MHz": 9.55}, "Pd2": {"Vzz_1e21_V_per_m2": 2.52, "asymmetry": 0.89, "isotope": "105Pd", "quadrupole_coupling_size_MHz": 40.2, "highest_NQR_line_MHz": 10.8}, "Cu1": {"Vzz_1e21_V_per_m2": 1.51, "asymmetry": 0.15, "Vzz_axis": "along c", "isotope": "63Cu", "quadrupole_coupling_size_MHz": 8.02, "highest_NQR_line_MHz": 4.03}, "Cu2": {"Vzz_1e21_V_per_m2": 1.41, "asymmetry": 0.31, "Vzz_axis": "along c", "isotope": "63Cu", "quadrupole_coupling_size_MHz": 7.5, "highest_NQR_line_MHz": 3.81}}}, "ground_state": {"method": "r²SCAN", "program": "our DFT code", "energy_above_hull_meV_per_atom": 66, "magnetic_order": "ferromagnetic"}, "notes_on_the_results": {"notes": ["By Löwdin's projections, Cu1's d orbitals hold 9.77 electrons, and dxy + dx²−y² − (dxz + dyz)/2 − dz² is +0.01, with z along the axis of Vzz; Cu2's d orbitals hold 9.76 electrons, and dxy + dx²−y² − (dxz + dyz)/2 − dz² is 0.00, with z along the axis of Vzz. These counts move charge from anions to cations, so they compare only between sites with like neighbours, and to about 0.03 electron. A positive imbalance makes Vzz more positive, but uneven p orbitals, which aren't counted, often outweigh it.", "The gradient at Pd1 and Pd2 is what is left of large parts that cancel. In our repeats of gradients over 0.3 × 10²¹ V/m² that passed our other checks, our DFT code's and VASP's sizes differed by over a quarter at 3 of 36 sites of Pd and 12 of 55 of Pt.", "At Ni, Pd1 and Pd2, a coarser mesh of k-points may change the gradient by up to a quarter, or by 0.04 × 10²¹ V/m² where it is small.", "Where the asymmetry is near 1, Vzz's sign and axis say little."]}, "run_times": {"this_property": ["Our DFT code, r²SCAN single point with electric field gradients, 2 runs (8 atoms, spin-polarised): 81 s (1,728 k-points) and 2.6 min (4,096 k-points) on 16 vCPUs (AMD EPYC).", "Our DFT code, r²SCAN single point (8 atoms, 1,152 k-points, spin-polarised): 50 s on 16 vCPUs (AMD EPYC).", "Together these used 77 vCPU-minutes."]}}